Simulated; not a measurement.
{"material": "amorphous SiO₂/largely crystalline HfO₂ with an oxide layer of P, at 10.9×10¹⁴ cations/cm²", "family": "thinner and thicker dipole layers between amorphous silica and largely crystalline hafnia", "design": {"dopant": "P", "codopant": null, "share": 50, "cations": 12}, "added_cations_1e14_per_cm2": {"P": 10.88}, "method": "Learned potentials made this structure. NEP89 quenched the two films, and PET-MAD relaxed them, and then, with every mass set to 25 u, melted the middle of the stack at 5000 K, held it at 3200 K for 4.5 ps, cooled it to 1400 K in 9 ps and then to 100 K, and relaxed it. r²SCAN at 500 eV (PAW, Γ point, dipole correction) then relaxed it for up to 12 steps, towards 0.12 eV/Å. Atoms tagged 0 stayed where the potentials put them, and those tagged 2 moved as one body. The undoped stacks' and crystalline oxides' values were calculated beforehand in the DFT code, with the same PAW files. A threshold shift is the vacuum step of a blank, which is the same stack with a layer of HfO₂, less this stack's. In trials with P alone, at eight cations a cell, no chain of bonds joined the silica to the hafnia in 3 of 16 cells. The shift of such a cell is that of two separate faces with the oxide between them, and not of a bonded gate stack. The blank's layer has as many cations as this one. What HSE06 adds to the blank is taken from a blank with eight. No cell was tested for whether bonds still join the silica to the hafnia.", "check_against_measurements": "At this dose the method failed its check. With La, Al and Y, mean shifts from the blank were 0.37 V off, where predicting no shift gives 0.29, though the three came out in the measured order. From the stack with no layer, which wasn't the check's zero, they were 0.20 V off. The measured values were interpolated or scaled from other doses, and the other elements and quantities are unchecked at this one. No measured shift was compared for P.", "limits": "There is no silicon channel, gate metal or fixed charge, and the layer was put at the interface by hand. The potentials have no explicit long-range electrostatics. PET-MAD's energies favour large dipoles more than r²SCAN's do, so it probably exaggerates differences between layers. The slab's free faces can set its gap. The melt's height is fixed by an assumed volume for each oxide, which the added thickness mostly repeats.", "note": "This is one small glass. Its step scatters from glass to glass by 0.6 to 1.2 V, depending on the layer, so only the mean of many is a prediction. A state's shares are as the DFT code divides it among the atoms, and another division would give other shares.", "zero_of_the_shifts": "The blank only adds HfO₂ to HfO₂, which should shift nothing, yet its vacuum step lies 0.41 ± 0.05 V from that of the stack with no layer, for an unknown cause. So the zero of these shifts is unsure by about that much, and those from the blank were mostly more negative than the measured ones.", "threshold_shift_of_all_cells_V": {"mean": -1.039, "standard_error": 0.156, "cells": 119, "mean_from_the_stack_with_no_layer": -0.634}, "r2SCAN": {"vacuum_step_hafnia_less_silica_eV": -0.318, "slab_gap_eV": 4.199, "highest_filled_state_shares": {"O": 0.96, "Si": 0.0, "Hf": 0.04, "P": 0.0}, "lowest_empty_state_shares": {"O": 0.4, "Si": 0.0, "Hf": 0.59, "P": 0.01}, "threshold_shift_V": -1.768, "largest_force_left_eV_per_angstrom": 0.101, "dopants": {"P": {"effective_coordination_number": 3.81, "oxygen_bond_angstrom": 1.534, "share_of_its_oxygens_on_Si": 0.17, "share_of_its_oxygens_on_Hf": 0.55}}, "Si_O_Si_bridges": 44, "oxygens_on_one_Si": 8, "O_O_bonds": 0}, "structure_from_the_learned_potentials": {"cell_angstrom": [10.5, 10.5, 32.0], "elements": "O O Si O Si O O O O O Si Si O O O O O O O Si O O Si O O O O O Si O O O O Si O Si O Si O O Si O O O Si O O O Si O Si Si Si Si Si O O O O O O O O O Si Si Si Si O Si O Si O O O Hf O O O O O O O Hf Hf O O O O O Hf Hf O O O O O O Hf Hf O O Hf O Hf O O Hf Hf O Hf Hf O O Hf O Hf O O Hf O O O O O O Hf O Hf O O Hf O O O Hf O Hf Hf O O Hf Hf O O O P P O P O O O O O O O O O O O O O O O O P P O O O O O P O O O O P P P P O P O P", "tags": "111011001000011111000100110010101011101010011011010000000011000001111111212212121112222111212211112111111221122112221222212122221122111211222112111111111111111111111111111111111111111111", "positions_angstrom": [[2.682, 3.348, 11.666], [10.256, 4.618, 9.31], [1.143, 0.636, 8.985], [2.556, 7.418, 8.521], [1.924, 1.913, 11.605], [4.541, 2.773, 15.6], [2.048, 0.667, 7.694], [3.734, 3.728, 5.76], [1.268, 9.641, 9.619], [0.396, 8.59, 7.476], [4.088, 7.032, 8.171], [5.14, 9.681, 6.641], [4.251, 5.845, 7.083], [7.682, 9.146, 12.505], [4.245, 9.767, 18.295], [8.512, 3.503, 12.445], [0.225, 7.242, 9.739], [0.948, 5.417, 11.533], [7.866, 5.01, 7.371], [4.957, 4.532, 6.445], [5.914, 10.472, 7.843], [10.208, 1.12, 8.453], [1.022, 4.642, 8.334], [4.654, 8.32, 7.381], [8.102, 0.069, 9.285], [4.811, 6.77, 9.569], [7.579, 8.41, 7.672], [7.849, 2.363, 8.111], [9.496, 2.279, 12.898], [9.134, 9.117, 5.599], [9.721, 2.462, 14.509], [1.551, 3.405, 7.422], [7.132, 4.139, 9.813], [1.189, 8.236, 8.824], [6.919, 2.759, 16.669], [10.323, 5.848, 10.453], [3.416, 8.489, 11.18], [7.139, 3.821, 8.191], [7.207, 7.44, 15.121], [9.204, 5.132, 5.228], [2.386, 4.823, 11.062], [6.347, 9.361, 5.566], [3.873, 10.435, 5.968], [2.278, 4.859, 9.4], [4.338, 7.112, 11.09], [7.524, 7.031, 5.485], [5.674, 7.448, 11.967], [1.687, 1.701, 10.031], [2.306, 0.413, 6.11], [5.205, 10.019, 12.229], [7.704, 5.474, 5.823], [7.001, 9.549, 8.666], [0.225, 5.644, 5.616], [2.143, 3.384, 5.88], [7.676, 8.526, 6.046], [5.615, 3.677, 7.662], [6.231, 4.824, 5.416], [2.024, 1.841, 5.377], [3.551, 5.809, 11.601], [9.017, 2.491, 10.346], [0.423, 7.21, 5.16], [0.58, 5.734, 7.21], [1.295, 9.807, 5.444], [1.266, 4.502, 5.051], [0.193, 8.676, 5.885], [5.712, 6.713, 15.521], [8.372, 3.95, 10.868], [8.788, 1.508, 9.079], [8.857, 5.538, 11.035], [6.299, 8.933, 11.681], [6.432, 8.957, 10.066], [3.593, 9.729, 12.251], [9.216, 6.849, 25.114], [3.993, 4.924, 18.89], [7.466, 9.602, 26.888], [5.719, 8.313, 26.508], [5.588, 0.234, 20.985], [2.22, 4.33, 24.924], [7.494, 0.157, 23.278], [3.97, 1.919, 26.946], [1.128, 4.556, 18.477], [0.364, 3.111, 16.583], [7.208, 8.381, 22.054], [9.222, 3.071, 26.512], [0.468, 0.486, 25.413], [5.724, 4.321, 24.927], [0.472, 1.92, 26.941], [5.421, 0.772, 16.933], [9.911, 7.926, 22.579], [9.9, 0.72, 21.013], [9.217, 8.314, 26.506], [9.23, 9.732, 22.647], [3.963, 9.604, 26.882], [7.467, 7.162, 26.934], [3.831, 3.265, 23.041], [2.863, 1.822, 20.939], [4.241, 0.488, 23.202], [5.653, 5.993, 21.74], [7.468, 5.73, 25.408], [2.301, 5.972, 19.439], [9.288, 4.436, 21.146], [7.601, 0.803, 18.911], [9.527, 0.49, 18.987], [0.667, 2.732, 22.61], [1.238, 0.909, 21.674], [3.965, 7.164, 26.934], [3.968, 4.359, 26.88], [2.113, 4.189, 22.815], [7.207, 4.758, 21.364], [0.464, 9.605, 26.878], [3.966, 5.733, 25.408], [7.709, 4.632, 16.947], [1.561, 5.164, 21.108], [7.472, 1.917, 26.949], [3.969, 0.486, 25.42], [0.47, 4.36, 26.875], [5.731, 9.671, 22.859], [5.722, 9.572, 24.929], [2.219, 6.852, 25.11], [5.722, 3.068, 26.514], [2.221, 1.6, 25.126], [0.426, 0.129, 23.299], [5.718, 6.846, 25.118], [0.352, 5.304, 23.309], [2.216, 9.576, 24.924], [9.22, 4.325, 24.924], [2.221, 3.071, 26.51], [5.721, 1.596, 25.132], [6.018, 10.229, 19.153], [9.184, 4.024, 18.226], [9.219, 1.6, 25.128], [7.47, 0.483, 25.421], [4.32, 9.444, 15.77], [8.021, 5.419, 23.062], [0.204, 2.184, 18.869], [2.217, 8.316, 26.503], [3.559, 5.852, 23.116], [4.543, 1.978, 21.843], [0.467, 5.735, 25.402], [7.473, 4.358, 26.882], [9.212, 9.575, 24.927], [9.234, 3.579, 23.004], [10.173, 6.244, 21.63], [0.468, 7.164, 26.93], [6.046, 5.215, 15.847], [4.964, 2.757, 18.189], [5.187, 4.024, 19.086], [7.401, 7.722, 16.666], [0.484, 2.058, 12.321], [1.263, 8.641, 19.546], [3.097, 9.071, 13.675], [7.458, 3.003, 22.3], [2.344, 7.919, 18.728], [10.189, 9.426, 12.896], [2.753, 0.726, 16.775], [2.791, 0.618, 12.097], [1.718, 9.552, 20.697], [2.291, 7.854, 15.81], [0.585, 7.31, 20.102], [4.478, 7.252, 14.655], [7.825, 9.184, 16.923], [10.062, 8.543, 15.863], [4.556, 8.072, 22.649], [5.867, 7.566, 17.004], [9.111, 4.581, 15.571], [8.766, 9.178, 20.411], [3.38, 8.366, 15.018], [10.358, 3.745, 15.183], [3.55, 6.828, 20.789], [6.537, 4.699, 18.823], [8.455, 10.145, 14.699], [0.3, 9.428, 18.678], [8.234, 6.666, 20.531], [9.217, 9.707, 16.032], [6.572, 8.348, 19.598], [8.2, 6.668, 17.372], [5.364, 3.492, 20.526], [8.599, 0.923, 12.659], [5.449, 2.368, 16.648], [8.863, 9.958, 13.142], [7.698, 8.1, 20.622], [3.959, 10.445, 16.949], [9.529, 0.427, 16.859], [0.109, 3.498, 18.085], [0.919, 4.394, 14.437], [4.334, 6.679, 22.074]]}, "structure_after_r2SCAN": {"cell_angstrom": [10.5, 10.5, 32.0], "elements": "O O Si O Si O O O O O Si Si O O O O O O O Si O O Si O O O O O Si O O O O Si O Si O Si O O Si O O O Si O O O Si O Si Si Si Si Si O O O O O O O O O Si Si Si Si O Si O Si O O O Hf O O O O O O O Hf Hf O O O O O Hf Hf O O O O O O Hf Hf O O Hf O Hf O O Hf Hf O Hf Hf O O Hf O Hf O O Hf O O O O O O Hf O Hf O O Hf O O O Hf O Hf Hf O O Hf Hf O O O P P O P O O O O O O O O O O O O O O O O P P O O O O O P O O O O P P P P O P O P", "tags": "111011001000011111000100110010101011101010011011010000000011000001111111212212121112222111212211112111111221122112221222212122221122111211222112111111111111111111111111111111111111111111", "positions_angstrom": [[2.6, 3.292, 11.671], [10.252, 4.622, 9.302], [1.092, 0.628, 8.95], [2.556, 7.418, 8.521], [1.808, 1.878, 11.594], [4.16, 2.586, 15.606], [2.048, 0.667, 7.694], [3.734, 3.728, 5.76], [1.257, 9.648, 9.61], [0.396, 8.59, 7.476], [4.088, 7.032, 8.171], [5.14, 9.681, 6.641], [4.251, 5.845, 7.083], [7.561, 9.096, 12.523], [3.935, 9.564, 18.368], [8.428, 3.408, 12.43], [0.224, 7.237, 9.743], [0.941, 5.409, 11.532], [7.866, 5.01, 7.371], [4.957, 4.532, 6.445], [5.914, 10.472, 7.843], [10.158, 1.053, 8.362], [1.022, 4.642, 8.334], [4.654, 8.32, 7.381], [8.076, 0.072, 9.32], [4.791, 6.735, 9.57], [7.579, 8.41, 7.672], [7.849, 2.363, 8.111], [9.401, 2.195, 12.931], [9.134, 9.117, 5.599], [9.538, 2.344, 14.551], [1.551, 3.405, 7.422], [7.135, 4.121, 9.814], [1.189, 8.236, 8.824], [6.502, 2.651, 16.742], [10.312, 5.839, 10.456], [3.326, 8.4, 11.17], [7.139, 3.821, 8.191], [6.78, 7.377, 15.126], [9.204, 5.132, 5.228], [2.356, 4.773, 11.064], [6.347, 9.361, 5.566], [3.873, 10.435, 5.968], [2.273, 4.835, 9.406], [4.285, 7.05, 11.086], [7.524, 7.031, 5.485], [5.603, 7.417, 11.966], [1.503, 1.728, 10.021], [2.306, 0.413, 6.11], [5.089, 9.977, 12.178], [7.704, 5.474, 5.823], [7.001, 9.549, 8.666], [0.225, 5.644, 5.616], [2.143, 3.384, 5.88], [7.676, 8.526, 6.046], [5.615, 3.677, 7.662], [6.231, 4.824, 5.416], [2.024, 1.841, 5.377], [3.548, 5.724, 11.599], [9.058, 2.478, 10.319], [0.423, 7.21, 5.16], [0.58, 5.734, 7.21], [1.295, 9.807, 5.444], [1.266, 4.502, 5.051], [0.193, 8.676, 5.885], [5.305, 6.612, 15.525], [8.368, 3.909, 10.868], [8.784, 1.493, 9.062], [8.866, 5.486, 11.065], [6.21, 8.902, 11.659], [6.395, 8.939, 10.05], [3.48, 9.679, 12.201], [8.876, 6.639, 25.273], [3.614, 4.784, 19.156], [7.127, 9.392, 27.046], [5.38, 8.103, 26.667], [5.255, 0.014, 21.101], [1.881, 4.119, 25.083], [7.157, -0.049, 23.432], [3.631, 1.709, 27.105], [0.741, 4.473, 18.608], [0.031, 3.091, 16.662], [6.816, 8.184, 22.183], [8.883, 2.861, 26.671], [0.128, 0.275, 25.572], [5.385, 4.111, 25.086], [0.132, 1.709, 27.1], [5.028, 0.668, 17.052], [9.568, 7.736, 22.741], [9.588, 0.583, 21.124], [8.878, 8.104, 26.665], [8.889, 9.533, 22.812], [3.624, 9.394, 27.041], [7.128, 6.952, 27.093], [3.48, 3.1, 23.053], [2.533, 1.549, 21.001], [3.913, 0.333, 23.331], [5.225, 5.793, 21.8], [7.128, 5.52, 25.566], [1.937, 5.857, 19.6], [8.927, 4.288, 21.334], [7.248, 0.629, 19.046], [9.176, 0.395, 19.114], [0.347, 2.555, 22.754], [0.9, 0.729, 21.829], [3.626, 6.954, 27.092], [3.629, 4.149, 27.038], [1.771, 4.038, 22.976], [6.849, 4.589, 21.587], [0.124, 9.395, 27.037], [3.627, 5.522, 25.566], [7.294, 4.532, 16.97], [1.204, 5.022, 21.261], [7.133, 1.707, 27.108], [3.629, 0.275, 25.579], [0.13, 4.15, 27.034], [5.384, 9.495, 23.018], [5.382, 9.362, 25.088], [1.879, 6.642, 25.269], [5.383, 2.858, 26.673], [1.882, 1.39, 25.284], [0.08, -0.066, 23.441], [5.378, 6.636, 25.276], [-0.026, 5.114, 23.459], [1.876, 9.365, 25.083], [8.881, 4.114, 25.083], [1.882, 2.861, 26.669], [5.382, 1.386, 25.291], [5.688, 10.017, 19.273], [8.795, 3.984, 18.256], [8.879, 1.39, 25.287], [7.13, 0.273, 25.58], [3.95, 9.363, 15.832], [7.589, 5.217, 23.28], [-0.219, 2.118, 18.928], [1.878, 8.106, 26.662], [3.191, 5.68, 23.258], [4.192, 1.765, 21.905], [0.128, 5.524, 25.561], [7.133, 4.148, 27.041], [8.873, 9.365, 25.086], [8.911, 3.388, 23.166], [9.849, 6.076, 21.766], [0.129, 6.954, 27.088], [5.655, 5.111, 15.822], [4.487, 2.71, 18.192], [4.823, 3.881, 19.177], [6.983, 7.632, 16.673], [0.406, 1.995, 12.384], [0.866, 8.495, 19.647], [2.942, 9.098, 13.629], [7.145, 2.805, 22.446], [1.937, 7.782, 18.807], [10.03, 9.303, 13.12], [2.37, 0.56, 16.964], [2.687, 0.563, 11.99], [1.337, 9.39, 20.798], [1.816, 7.93, 15.638], [0.202, 7.167, 20.218], [4.059, 7.166, 14.687], [7.342, 9.113, 16.951], [9.569, 8.394, 16.015], [4.227, 7.881, 22.848], [5.453, 7.435, 17.02], [8.691, 4.4, 15.585], [8.409, 9.018, 20.589], [3.022, 8.36, 14.98], [10.019, 3.68, 15.248], [3.123, 6.769, 20.97], [6.121, 4.586, 18.811], [8.161, 10.101, 14.752], [-0.109, 9.291, 18.798], [7.895, 6.49, 20.697], [8.794, 9.61, 16.138], [6.265, 8.148, 19.696], [7.786, 6.578, 17.369], [5.091, 3.242, 20.56], [8.527, 0.828, 12.677], [5.033, 2.252, 16.709], [8.705, 9.88, 13.242], [7.353, 7.924, 20.771], [3.601, 10.306, 17.068], [9.124, 0.313, 16.973], [-0.284, 3.444, 18.163], [0.542, 4.408, 14.521], [3.952, 6.525, 22.218]]}, "run_times": ["melt and quench of 2 cells with the learned potential PET-MAD, 64 runs (186 atoms): 3,452 to 8,199 s each on 4 vCPUs (AMD EPYC, Intel Xeon).", "r²SCAN relaxation, 126 runs (186 atoms): 158 to 898 s each on 16 vCPUs (AMD EPYC, Intel Xeon).", "HSE06 single point, 4 runs (186 atoms): 742 to 1,096 s each on 16 vCPUs (AMD EPYC)."]}